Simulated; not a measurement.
{"formula": "Cs2PuCl4F2", "space_group": "C2/m", "property": "band gap", "method": {"name": "HSE06, without phonons or spin–orbit coupling", "program": "dft", "known_error": "We have no test on such magnets, and in our tests on four magnetic dioxides of actinides HSE06 missed the measured gap by 0.3 eV on average."}, "notes": ["The least direct gap is taken within one spin.", "Spin–orbit coupling, which is left out, splits a partly filled f shell, and may change this gap markedly.", "Coordinates of k are in the reciprocal axes of the conventional cell.", "The remaining notes are on the crystal's structure and ground state.", "A partly filled 5f shell has several states in r²SCAN, and a calculation can end in one that is up to 0.1 eV per atom above the lowest, with another gap and another ranking of the magnetic orders.", "r²SCAN puts the filled 5f levels of plutonium too high and the empty ones too low, so the real gap may be much wider than r²SCAN's, as it was by 1.5 to 2 eV in our tests of three dioxides.", "r²SCAN+rVV10 can choose the wrong magnetic order, or give one to a crystal that really has none."], "caution": "The crystal's structure or ground state is in some doubt; see the notes after the results.", "structure": {"cell": {"a": 11.851, "b": 7.609, "c": 5.807, "beta": 99.82}, "sites": [["Cs", "4i", 0.3341, 0, 0.6776], ["Pu", "2a", 0, 0, 0], ["Cl", "8j", 0.099, 0.2537, 0.7983], ["F", "4i", 0.1397, 0, 0.2732]], "relaxed_in": "r²SCAN+rVV10", "starting_structure": "a calculated one, made by putting other elements into a structure from the Materials Project or the Crystallography Open Database and relaxing it with the learned potential PET-OMat"}, "values": {"band_gap_eV": 3.15, "gap_type": "indirect", "valence_top_at": "zone-boundary point k = (0, 0, 0.5)", "conduction_bottom_at": "zone-boundary point k = (0.5, 0.5, 0)", "least_direct_gap_eV": 3.24, "least_direct_gap_at": "zone-boundary point k = (0, 0, 0.5)", "band_gap_with_spin_orbit_eV": null}, "ground_state": {"method": "r²SCAN+rVV10", "program": "dft", "energy_above_hull_meV_per_atom": 38, "band_gap_eV": 1.55, "band_gap_with_spin_orbit_eV": 1.42, "magnetic_order": "ferromagnetic", "kind_of_order_is_decided_in_this_method": false}, "notes_on_the_results": {"notes": ["Both edges belong to the majority spin.", "HSE06 with spin–orbit coupling isn't set up here for magnets. The change that the coupling makes in r²SCAN+rVV10 would leave a gap of 3.02 eV, but what it does to this partly filled shell there needn't hold in HSE06.", "The remaining notes are on the crystal's structure and ground state.", "The ground state's moments on plutonium are the spins alone, without the orbital moments that spin–orbit coupling brings. The real moments on plutonium, and their order, may be quite different, or they may vanish.", "The magnetic order is undecided, since the lowest states are too close to rank with confidence."]}, "run_times": {"this_property": ["HSE06 single point with band energies, 2 runs (9 atoms, 36 k-points, bands at 4 k-points, spin-polarised): 2.2 to 3.5 min each on 16 vCPUs.", "PBEsol+U single point, 2 runs (9 atoms, 12 k-points, spin-polarised): 9 to 14 s each on 4 vCPUs (Intel Xeon).", "PBEsol+U search for the lowest filling of the orbitals (9 atoms, 12 k-points, spin-polarised, light settings): 38 s on 4 vCPUs (Intel Xeon).", "Together these used 94 vCPU-minutes."]}}